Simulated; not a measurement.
{"formula": "FePd7", "space_group": "I4/mmm", "property": "relaxed structure and formation energy", "method": {"name": "r²SCAN", "program": "dft", "known_error": "On magnetic metals in our tests, it missed measured formation enthalpies by 0.08 eV per atom and volumes by 2% on average. Its competing phases and elements may have used one too. Put on one zero, their energies agreed within 0.13 meV per atom in nine of ten, but about one magnetic run in fifty ended in another state."}, "notes": ["A learned potential took the relaxation's first steps, and DFT finished it. No distortion of lower symmetry was looked for, except any that an order of spins or orbitals brings, so the crystal may be unstable against one.", "The hull is built from a list of measured and predicted phases of these elements, in the same method. Most of those were relaxed by a learned potential and then loosely by DFT, which in a few left the potential's cell as it was.", "In our tests the cohesive energies of 22 transition metals missed by 0.4 eV per atom on average, and a compound carries its elements' errors in proportion.", "The states at the Fermi level are averaged over about 0.1 eV.", "A label such as Pd1 counts that element's sites, in the structure's order.", "The formation energy is relative to ferromagnetic bcc Fe and fcc Pd (ferromagnetic in r²SCAN, unlike the real metal; the moments lower it by about 10 meV per atom).", "Our list of phases has no other structure of this formula, so none was compared.", "r²SCAN puts the magnetic metals Cr, Fe and Co too low in energy beside many of their compounds, so one that has been made can seem unstable, most of all where that element is among its competing phases. In our tests, the formation energies of CoSb, Co₂P, Zr₂Co, HfCo₂, FeGe, FeSi and Cr₃Si lay about 0.1 to 0.2 eV per atom above measured ones, but those of Pt's alloys with Cr or Fe (CrPt₃, FePt, FePt₃ and Fe₃Pt) lay about as far below.", "r²SCAN can give a metal moments that are too large, or that the real one lacks, and can choose the wrong order."], "structure": {"cell": {"a": 3.892, "c": 15.489}, "sites": [["Fe", "2a", 0, 0, 0], ["Pd", "2b", 0, 0, 0.5], ["Pd", "4e", 0, 0, 0.2511], ["Pd", "8g", 0, 0.5, 0.1205]], "relaxed_in": "r²SCAN", "before_relaxation": {"source": "a calculated one from the Alexandria database", "space_group": "I4/mmm", "cell": {"a": 3.922, "c": 15.659}, "sites": [["Fe", "2a", 0, 0, 0], ["Pd", "2b", 0, 0, 0.5], ["Pd", "4e", 0, 0, 0.251], ["Pd", "8g", 0, 0.5, 0.1206]]}}, "values": {"formation_energy_eV_per_atom": -0.107, "energy_above_hull_meV_per_atom": 5, "cohesive_energy_eV_per_atom": 4.28, "band_gap_eV": 0.0, "states_at_fermi_level_per_eV_per_atom": 0.73, "unenhanced_sommerfeld_coefficient_mJ_per_K2_per_mol_of_atoms": 1.73, "density_g_per_cm3": 11.34, "volume_Å3_per_atom": 14.66, "magnetic_order": "ferromagnetic", "kind_of_order_is_decided_in_this_method": true, "net_moment_μB_per_formula_unit": 5.77, "dimensions_of_bonding": 3, "is_polar": false, "nearest_neighbours_Å": {"Fe–Pd": 2.7, "Pd–Pd": 2.7}, "neighbours": {"Fe": "12 Pd (8 at 2.70 and 4 at 2.75 Å) [cuboctahedron]", "Pd1": "8 Pd at 2.70 Å and 4 Fe at 2.75 Å [cuboctahedron]", "Pd2": "12 Pd (4 at 2.75, 4 at 2.78 and 4 at 2.81 Å) [cuboctahedron]", "Pd3": "2 Fe at 2.70 Å and 10 Pd at 2.70 to 2.81 Å [cuboctahedron]"}, "shortest_distances_of_other_pairs_Å": {"Fe–Fe": 3.89}, "lowest_mixture_of_other_formulas": [{"formula": "FePd8", "space_group": "I4/mmm", "share_of_atoms": 0.75, "formation_energy_eV_per_atom": -0.104, "structure_is_from": "OQMD"}, {"formula": "FePd5", "space_group": "Cmmm", "share_of_atoms": 0.25, "formation_energy_eV_per_atom": -0.135, "structure_is_from": "Alexandria"}], "energy_above_that_mixture_meV_per_atom": 5}, "notes_on_the_results": {"notes": ["The relaxed crystal is itself among the listed phases, one from Alexandria."]}, "run_times": {"relaxation_and_ground_state": ["The learned potential PET-OMat, first guess at the structure, which DFT may not use (8 atoms): 8 s on 4 vCPUs (Intel Xeon).", "r²SCAN single point, 8 runs: from 5 s (8 atoms, 72 k-points, spin-polarised) to 29 s (8 atoms, 800 k-points, spin-polarised) on 4 vCPUs, summing to 1.9 min.", "r²SCAN single point, 5 runs (spin-polarised): from 13 s (16 atoms, 392 k-points) to 32 s (32 atoms, 196 k-points) on 16 vCPUs (AMD EPYC), summing to 93 s.", "r²SCAN relaxation (8 atoms, 400 k-points, spin-polarised, 5 steps): 18 s on 4 vCPUs (Intel Xeon 6975P-C).", "r²SCAN single point (8 atoms, 400 k-points, spin-polarised, light settings): 53 s on 4 vCPUs (Intel Xeon 6975P-C).", "r²SCAN single point (16 atoms, 392 k-points, spin-polarised): 40 s on one H100 GPU.", "r²SCAN single point (32 atoms, 196 k-points, spin-polarised): 4.9 min on 32 vCPUs (AMD EPYC).", "r²SCAN single point with band energies (8 atoms, 784 k-points, bands at 172 k-points, spin-polarised): 46 s on 4 vCPUs (Intel Xeon 6975P-C).", "Together these used 3.3 vCPU-hours and 40 s of an H100."]}}